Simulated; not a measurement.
{"material": "amorphous SiO₂/largely crystalline HfO₂ with an oxide layer of 50% Be and 50% V", "family": "dipole layers between amorphous silica and largely crystalline hafnia", "design": {"dopant": "V", "codopant": "Be", "share": 50}, "added_cations_1e14_per_cm2": {"Be": 3.63, "V": 3.63}, "method": "Learned potentials made this structure. NEP89 quenched the two films, and PET-MAD relaxed them, and then, with every mass set to 25 u, melted the middle of the stack at 5000 K, held it at 3200 K for 4.5 ps, cooled it to 1400 K in 9 ps and then to 100 K, and relaxed it. r²SCAN at 500 eV (PAW, Γ point, dipole correction) then relaxed it for up to 12 steps, towards 0.12 eV/Å. Atoms tagged 0 stayed where the potentials put them, and those tagged 2 moved as one body. The undoped stacks' and crystalline oxides' values were calculated beforehand in the DFT code, with the same PAW files. A threshold shift is the vacuum step of a blank, which is the same stack with a layer of HfO₂, less this stack's.", "check_against_measurements": "This method missed its check: for six elements, differences between mean shifts were 0.32 V off, where 0.25 was allowed and predicting no change gives 0.44. That supports a large change's direction, and not its size. The other quantities are unchecked. No measured shift was compared for Be. No measured shift was compared for V.", "limits": "There is no silicon channel, gate metal or fixed charge, and the layer was put at the interface by hand. The potentials have no explicit long-range electrostatics. PET-MAD's energies favour large dipoles more than r²SCAN's do, so it probably exaggerates differences between layers. The slab's free faces can set its gap. The melt's height is fixed by an assumed volume for each oxide, which the added thickness mostly repeats.", "note": "This is one small glass. Its step scatters from glass to glass by 0.6 to 1.2 V, depending on the layer, so only the mean of many is a prediction. A state's shares are as the DFT code divides it among the atoms, and another division would give other shares.", "zero_of_the_shifts": "The blank only adds HfO₂ to HfO₂, which should shift nothing, yet its vacuum step lies 0.26 ± 0.05 V from that of the stack with no layer, for an unknown cause. So the zero of these shifts is unsure by about that much, and those from the blank were mostly more negative than the measured ones.", "threshold_shift_of_all_cells_V": {"mean": 0.004, "standard_error": 0.084, "cells": 123, "mean_from_the_stack_with_no_layer": 0.261}, "r2SCAN": {"vacuum_step_hafnia_less_silica_eV": -2.244, "slab_gap_eV": 1.444, "highest_filled_state_shares": {"O": 0.94, "Si": 0.04, "Hf": 0.0, "V": 0.0, "Be": 0.02}, "lowest_empty_state_shares": {"O": 0.25, "Si": 0.0, "Hf": 0.03, "V": 0.73, "Be": 0.0}, "threshold_shift_V": 0.7, "largest_force_left_eV_per_angstrom": 0.067, "dopants": {"Be": {"effective_coordination_number": 2.88, "oxygen_bond_angstrom": 1.544, "share_of_its_oxygens_on_Si": 0.73, "share_of_its_oxygens_on_Hf": 0.27}, "V": {"effective_coordination_number": 4.03, "oxygen_bond_angstrom": 1.756, "share_of_its_oxygens_on_Si": 0.18, "share_of_its_oxygens_on_Hf": 0.65}}, "Si_O_Si_bridges": 39, "oxygens_on_one_Si": 18, "O_O_bonds": 0}, "structure_from_the_learned_potentials": {"cell_angstrom": [10.5, 10.5, 29.0], "elements": "O Si Si Si O O O Si O O O O O O O Si O O Si Si O O Si O O Si O O Si O Si O Si O Si O O O Si O O O O O Si Si O O O Si O O O O Si O O Si O O O O O Si O Si O Si Si Si O O O O O Hf O Hf O O Hf Hf Hf Hf Hf O O O Hf O O O O Hf O Hf O O O O O O O O O O O O O Hf O Hf Hf O Hf Hf O O O O Hf Hf O O O Hf O O Hf O Hf Hf Hf O O O Hf O O O O Hf O O V V O O Be O O O V O O O O O V Be O Be O O Be O", "tags": "1110101001101010110001001000111010000111111011110110101010000101001110101111211111112121212222212212122212221221222111112111222111222211221221211111111111111111111111", "positions_angstrom": [[10.31, 8.329, 13.586], [7.326, 9.518, 12.501], [2.684, 9.662, 10.155], [6.634, 8.382, 7.549], [2.388, 0.429, 18.913], [3.826, 2.789, 8.864], [8.516, 2.645, 13.15], [9.465, 2.589, 8.317], [0.504, 2.255, 7.853], [7.916, 7.922, 12.666], [10.149, 7.952, 10.943], [0.215, 10.23, 7.811], [4.256, 9.841, 9.62], [9.564, 5.928, 6.13], [5.954, 9.392, 11.617], [0.152, 10.073, 6.175], [0.058, 4.114, 12.235], [6.974, 3.321, 11.026], [8.408, 1.641, 5.88], [4.251, 2.934, 7.325], [5.741, 6.997, 7.551], [6.545, 0.928, 10.107], [5.97, 5.375, 7.472], [7.142, 5.053, 6.408], [6.758, 5.976, 11.267], [5.689, 0.572, 6.142], [8.088, 7.968, 7.006], [10.138, 7.206, 8.44], [4.34, 0.298, 15.211], [2.188, 5.544, 12.471], [6.224, 4.7, 10.511], [8.391, 1.663, 7.515], [3.636, 3.232, 10.402], [6.766, 9.087, 8.992], [2.854, 0.858, 6.188], [1.548, 0.157, 5.516], [4.211, 0.313, 5.472], [1.628, 0.434, 9.953], [0.58, 7.356, 9.75], [4.523, 6.528, 12.959], [4.606, 4.496, 10.726], [7.162, 10.384, 13.842], [2.089, 3.612, 10.644], [4.683, 4.481, 7.025], [9.484, 8.515, 12.255], [5.847, 10.013, 9.995], [8.78, 9.965, 11.899], [9.071, 2.252, 9.821], [3.076, 2.492, 6.263], [4.426, 2.364, 13.056], [1.898, 8.316, 9.556], [6.43, 4.784, 8.908], [0.902, 5.849, 10.238], [9.149, 4.119, 7.921], [3.463, 5.417, 13.45], [2.651, 0.53, 7.798], [2.9, 9.428, 11.719], [9.586, 7.378, 6.907], [9.504, 0.503, 5.482], [8.792, 3.213, 5.482], [6.974, 1.133, 5.292], [4.019, 2.084, 11.509], [6.045, 9.573, 6.637], [1.0, 8.303, 14.695], [5.433, 1.809, 7.179], [8.686, 4.574, 6.427], [5.036, 10.293, 19.052], [9.344, 4.028, 13.31], [1.266, 4.78, 11.4], [1.196, 0.878, 8.432], [6.076, 7.472, 18.073], [10.424, 8.464, 6.01], [8.363, 2.552, 20.038], [10.393, 1.609, 16.919], [5.743, 0.821, 15.942], [6.632, 8.937, 19.482], [10.111, 1.354, 21.893], [3.041, 4.054, 19.584], [0.756, 8.982, 17.776], [4.802, 7.914, 20.092], [4.768, 1.574, 18.064], [9.989, 4.805, 19.59], [10.024, 8.9, 19.466], [1.358, 0.2, 16.941], [6.611, 5.133, 23.282], [10.379, 0.517, 19.253], [4.863, 9.085, 23.646], [4.846, 2.687, 19.93], [4.863, 7.717, 22.176], [3.572, 5.428, 17.736], [3.107, 3.883, 21.696], [6.611, 6.601, 21.887], [10.115, 3.882, 21.699], [10.111, 5.132, 23.284], [3.109, 1.354, 21.89], [8.75, 1.5, 18.308], [4.858, 3.836, 23.646], [1.364, 9.082, 23.648], [3.43, 0.416, 16.564], [10.11, 6.602, 21.891], [6.43, 4.852, 17.767], [1.363, 3.835, 23.658], [1.36, 1.024, 23.708], [8.361, 1.028, 23.707], [4.897, 5.347, 19.821], [8.358, 6.28, 23.705], [6.618, 3.88, 21.698], [4.862, 1.026, 23.7], [4.869, 3.167, 16.266], [4.862, 2.467, 22.175], [6.619, 9.13, 21.693], [3.064, 4.086, 16.201], [1.36, 7.716, 22.173], [1.36, 6.278, 23.705], [8.362, 7.719, 22.174], [1.35, 6.828, 17.721], [10.116, 6.762, 18.688], [9.932, 3.923, 14.911], [8.139, 5.212, 19.908], [1.544, 5.361, 19.498], [10.111, 10.379, 23.279], [3.17, 9.218, 19.605], [8.081, 10.101, 18.72], [6.129, 5.297, 15.146], [3.113, 6.602, 21.891], [6.614, 10.382, 23.278], [10.113, 9.131, 21.692], [4.653, 9.374, 14.585], [6.733, 3.857, 19.568], [8.307, 7.996, 20.114], [1.36, 2.469, 22.182], [8.363, 2.471, 22.18], [3.11, 10.378, 23.277], [8.366, 3.836, 23.657], [3.242, 7.773, 18.189], [9.632, 3.623, 17.955], [3.11, 5.131, 23.282], [6.615, 1.353, 21.888], [8.48, 5.354, 13.225], [4.863, 6.279, 23.708], [8.365, 9.085, 23.649], [3.952, 8.419, 13.015], [3.11, 9.13, 21.691], [6.716, 2.188, 18.165], [7.279, 1.22, 15.062], [0.205, 3.411, 16.334], [2.355, 7.963, 13.931], [3.123, 2.843, 17.997], [7.603, 6.294, 12.456], [1.113, 9.836, 15.239], [1.435, 2.676, 20.078], [0.775, 7.226, 15.864], [6.348, 4.133, 16.192], [1.657, 2.697, 15.68], [3.08, 5.618, 15.003], [6.009, 2.272, 13.329], [3.755, 1.274, 14.061], [7.499, 2.908, 15.594], [4.716, 6.592, 18.604], [1.216, 1.276, 19.52], [1.143, 4.787, 16.908], [7.158, 2.817, 12.494], [1.396, 8.253, 20.107], [3.876, 3.82, 13.523], [7.59, 2.052, 10.17], [8.28, 0.601, 16.168]]}, "structure_after_r2SCAN": {"cell_angstrom": [10.5, 10.5, 29.0], "elements": "O Si Si Si O O O Si O O O O O O O Si O O Si Si O O Si O O Si O O Si O Si O Si O Si O O O Si O O O O O Si Si O O O Si O O O O Si O O Si O O O O O Si O Si O Si Si Si O O O O O Hf O Hf O O Hf Hf Hf Hf Hf O O O Hf O O O O Hf O Hf O O O O O O O O O O O O O Hf O Hf Hf O Hf Hf O O O O Hf Hf O O O Hf O O Hf O Hf Hf Hf O O O Hf O O O O Hf O O V V O O Be O O O V O O O O O V Be O Be O O Be O", "tags": "1110101001101010110001001000111010000111111011110110101010000101001110101111211111112121212222212212122212221221222111112111222111222211221221211111111111111111111111", "positions_angstrom": [[10.31, 8.62, 13.572], [7.326, 9.675, 12.481], [2.692, 9.698, 10.15], [6.634, 8.382, 7.549], [2.164, 0.888, 18.867], [3.826, 2.789, 8.864], [8.481, 2.753, 13.267], [9.465, 2.589, 8.317], [0.504, 2.255, 7.853], [7.926, 8.063, 12.673], [10.143, 8.001, 10.961], [0.215, 10.23, 7.811], [4.26, 9.858, 9.591], [9.564, 5.928, 6.13], [5.948, 9.467, 11.615], [0.152, 10.073, 6.175], [0.067, 4.155, 12.27], [7.002, 3.392, 11.022], [8.408, 1.641, 5.88], [4.251, 2.934, 7.325], [5.741, 6.997, 7.551], [6.546, 0.961, 10.088], [5.97, 5.375, 7.472], [7.142, 5.053, 6.408], [6.75, 6.059, 11.241], [5.689, 0.572, 6.142], [8.088, 7.968, 7.006], [10.138, 7.206, 8.44], [4.402, 0.567, 15.242], [2.151, 5.694, 12.407], [6.228, 4.766, 10.502], [8.391, 1.663, 7.515], [3.644, 3.288, 10.384], [6.766, 9.087, 8.992], [2.854, 0.858, 6.188], [1.548, 0.157, 5.516], [4.211, 0.313, 5.472], [1.627, 0.462, 9.954], [0.558, 7.389, 9.756], [4.498, 6.739, 12.882], [4.61, 4.561, 10.693], [7.144, 10.625, 13.758], [2.101, 3.672, 10.659], [4.683, 4.481, 7.025], [9.484, 8.668, 12.224], [5.847, 10.042, 9.972], [8.764, 10.09, 11.819], [9.07, 2.272, 9.825], [3.076, 2.492, 6.263], [4.425, 2.543, 13.034], [1.893, 8.338, 9.601], [6.43, 4.784, 8.908], [0.835, 5.867, 10.222], [9.149, 4.119, 7.921], [3.456, 5.6, 13.344], [2.651, 0.53, 7.798], [2.949, 9.557, 11.719], [9.586, 7.378, 6.907], [9.504, 0.503, 5.482], [8.792, 3.213, 5.482], [6.974, 1.133, 5.292], [4.049, 2.161, 11.503], [6.045, 9.573, 6.637], [1.021, 8.631, 14.654], [5.433, 1.809, 7.179], [8.686, 4.574, 6.427], [4.883, 10.784, 19.086], [9.34, 4.155, 13.327], [1.251, 4.837, 11.388], [1.196, 0.878, 8.432], [5.922, 7.943, 18.04], [10.424, 8.464, 6.01], [8.229, 3.062, 20.029], [10.348, 2.0, 17.09], [5.808, 1.147, 15.879], [6.493, 9.414, 19.443], [9.966, 1.879, 21.878], [2.895, 4.523, 19.582], [0.62, 9.497, 17.734], [4.662, 8.401, 20.075], [4.694, 2.038, 18.038], [9.832, 5.289, 19.558], [9.902, 9.412, 19.432], [1.365, 0.651, 16.805], [6.466, 5.658, 23.266], [10.136, 0.976, 19.42], [4.717, 9.61, 23.631], [4.736, 3.198, 19.944], [4.717, 8.242, 22.16], [3.384, 5.916, 17.707], [2.961, 4.407, 21.68], [6.466, 7.125, 21.872], [9.969, 4.407, 21.683], [9.965, 5.656, 23.269], [2.964, 1.878, 21.875], [8.619, 1.957, 18.344], [4.713, 4.36, 23.631], [1.218, 9.606, 23.632], [3.47, 0.775, 16.593], [9.965, 7.126, 21.876], [6.225, 5.28, 17.734], [1.218, 4.36, 23.643], [1.215, 1.549, 23.693], [8.216, 1.553, 23.692], [4.732, 5.86, 19.804], [8.212, 6.804, 23.69], [6.473, 4.405, 21.683], [4.717, 1.551, 23.685], [4.759, 3.5, 16.229], [4.716, 2.992, 22.159], [6.473, 9.655, 21.677], [2.965, 4.458, 16.237], [1.215, 8.241, 22.158], [1.214, 6.803, 23.69], [8.216, 8.243, 22.158], [1.241, 7.304, 17.764], [9.972, 7.202, 18.647], [9.902, 4.164, 14.923], [7.99, 5.714, 19.875], [1.4, 5.833, 19.494], [9.966, 10.903, 23.263], [3.036, 9.732, 19.588], [7.869, 10.587, 18.599], [6.069, 5.588, 15.07], [2.967, 7.127, 21.876], [6.468, 10.906, 23.262], [9.968, 9.656, 21.676], [4.625, 9.595, 14.683], [6.593, 4.357, 19.543], [8.172, 8.529, 20.089], [1.215, 2.994, 22.167], [8.218, 2.996, 22.165], [2.965, 10.903, 23.262], [8.221, 4.361, 23.642], [3.127, 8.277, 18.177], [9.48, 4.066, 17.924], [2.965, 5.655, 23.267], [6.469, 1.877, 21.872], [8.466, 5.461, 13.163], [4.717, 6.803, 23.693], [8.219, 9.61, 23.633], [3.991, 8.634, 13.061], [2.965, 9.655, 21.675], [6.605, 2.668, 18.161], [7.333, 1.574, 14.918], [0.122, 3.761, 16.407], [2.356, 8.187, 13.92], [3.067, 3.285, 18.038], [7.601, 6.43, 12.406], [1.173, 10.177, 15.162], [1.277, 3.15, 20.043], [0.783, 7.619, 15.885], [6.256, 4.469, 16.172], [1.607, 2.962, 15.808], [3.044, 5.815, 14.89], [6.007, 2.498, 13.339], [3.761, 1.487, 14.07], [7.424, 3.252, 15.643], [4.565, 7.074, 18.57], [0.999, 1.749, 19.468], [1.038, 5.147, 16.919], [7.163, 2.961, 12.489], [1.256, 8.72, 20.068], [3.9, 4.026, 13.385], [7.586, 2.087, 10.154], [8.389, 0.954, 15.948]]}, "run_times": ["melt and quench of 2 cells with the learned potential PET-MAD, 64 runs (166 atoms): 1,975 to 5,824 s each on 4 vCPUs (AMD EPYC, Intel Xeon).", "r²SCAN relaxation, 127 runs (166 atoms): 112 to 1,187 s each on 16 vCPUs (AMD EPYC, Intel Xeon).", "HSE06 single point, 4 runs (166 atoms): 580 to 856 s each on 16 vCPUs (AMD EPYC, Intel Xeon)."]}